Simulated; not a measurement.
{"material": "amorphous SiO₂/largely crystalline HfO₂ with an oxide layer of 75% P and 25% In", "family": "dipole layers between amorphous silica and largely crystalline hafnia", "design": {"dopant": "P", "codopant": "In", "share": 25}, "added_cations_1e14_per_cm2": {"In": 1.81, "P": 5.44}, "method": "Learned potentials made this structure. NEP89 quenched the two films, and PET-MAD relaxed them, and then, with every mass set to 25 u, melted the middle of the stack at 5000 K, held it at 3200 K for 4.5 ps, cooled it to 1400 K in 9 ps and then to 100 K, and relaxed it. r²SCAN at 500 eV (PAW, Γ point, dipole correction) then relaxed it for up to 12 steps, towards 0.12 eV/Å. Atoms tagged 0 stayed where the potentials put them, and those tagged 2 moved as one body. The undoped stacks' and crystalline oxides' values were calculated beforehand in the DFT code, with the same PAW files. A threshold shift is the vacuum step of a blank, which is the same stack with a layer of HfO₂, less this stack's. In trials with P alone, no chain of bonds joined the silica to the hafnia in 3 of 16 cells. The shift of such a cell is that of two separate faces with the oxide between them, and not of a bonded gate stack.", "check_against_measurements": "This method missed its check: for six elements, differences between mean shifts were 0.32 V off, where 0.25 was allowed and predicting no change gives 0.44. That supports a large change's direction, and not its size. The other quantities are unchecked. No measured shift was compared for In. No measured shift was compared for P.", "limits": "There is no silicon channel, gate metal or fixed charge, and the layer was put at the interface by hand. The potentials have no explicit long-range electrostatics. PET-MAD's energies favour large dipoles more than r²SCAN's do, so it probably exaggerates differences between layers. The slab's free faces can set its gap. The melt's height is fixed by an assumed volume for each oxide, which the added thickness mostly repeats.", "note": "This is one small glass. Its step scatters from glass to glass by 0.6 to 1.2 V, depending on the layer, so only the mean of many is a prediction. A state's shares are as the DFT code divides it among the atoms, and another division would give other shares.", "zero_of_the_shifts": "The blank only adds HfO₂ to HfO₂, which should shift nothing, yet its vacuum step lies 0.26 ± 0.05 V from that of the stack with no layer, for an unknown cause. So the zero of these shifts is unsure by about that much, and those from the blank were mostly more negative than the measured ones.", "threshold_shift_of_all_cells_V": {"mean": -0.354, "standard_error": 0.098, "cells": 124, "mean_from_the_stack_with_no_layer": -0.081}, "r2SCAN": {"vacuum_step_hafnia_less_silica_eV": -1.876, "slab_gap_eV": 2.413, "highest_filled_state_shares": {"Si": 0.0, "O": 0.9, "Hf": 0.09, "In": 0.0, "P": 0.0}, "lowest_empty_state_shares": {"Si": 0.03, "O": 0.5, "Hf": 0.0, "In": 0.45, "P": 0.02}, "threshold_shift_V": 0.504, "largest_force_left_eV_per_angstrom": 3.519, "dopants": {"In": {"effective_coordination_number": 4.22, "oxygen_bond_angstrom": 2.085, "share_of_its_oxygens_on_Si": 0.29, "share_of_its_oxygens_on_Hf": 0.14}, "P": {"effective_coordination_number": 3.89, "oxygen_bond_angstrom": 1.543, "share_of_its_oxygens_on_Si": 0.18, "share_of_its_oxygens_on_Hf": 0.5}}, "Si_O_Si_bridges": 45, "oxygens_on_one_Si": 6, "O_O_bonds": 0}, "structure_from_the_learned_potentials": {"cell_angstrom": [10.5, 10.5, 30.0], "elements": "Si Si Si O Si O Si O O O O Si Si Si Si O O Si O Si Si O O Si O Si O O Si O O Si O Si O Si Si O Si Si Si O O O O O O O O Si O O O O Si O O O O O O O O O O O O O O O O O O Hf Hf O O O O O O O O O Hf O O O O O O O O Hf O O O Hf O Hf O O Hf O Hf Hf Hf O O O Hf O O Hf Hf O O Hf O O Hf Hf O O O Hf Hf O O Hf Hf O Hf O O O O Hf Hf O O Hf O O O O O O O O O In O P O P O P O In O P O O O O O P P O", "tags": "10111100011101110101110110100110100001000111000001010100100100000101011121111211211122212221211122121122112222222211222211212111121121211212122111111111111111111111111111", "positions_angstrom": [[2.995, 6.632, 11.302], [4.583, 10.281, 6.184], [5.722, 5.908, 11.163], [9.567, 0.134, 12.244], [10.045, 8.276, 14.129], [8.365, 4.064, 10.112], [7.96, 3.932, 8.57], [3.571, 0.845, 5.426], [2.392, 4.998, 7.688], [2.034, 3.05, 12.951], [5.918, 6.748, 9.772], [8.561, 6.514, 12.084], [2.43, 1.911, 5.943], [3.538, 0.59, 11.494], [4.435, 3.165, 10.463], [3.226, 0.516, 9.902], [4.439, 0.126, 7.787], [1.786, 3.982, 11.609], [9.932, 1.533, 7.442], [9.303, 3.809, 11.393], [8.469, 0.99, 11.48], [4.617, 10.164, 12.353], [4.771, 2.489, 8.965], [1.28, 9.155, 11.625], [5.477, 4.332, 10.768], [3.667, 1.329, 8.589], [3.178, 6.339, 9.723], [2.744, 3.464, 5.515], [8.448, 7.494, 6.741], [8.939, 7.432, 13.347], [2.034, 0.1, 11.96], [3.612, 7.319, 6.471], [1.938, 5.557, 11.955], [7.721, 10.218, 6.003], [0.664, 5.128, 5.822], [2.115, 6.365, 8.52], [6.062, 6.389, 8.21], [8.63, 2.501, 12.077], [2.249, 4.91, 6.063], [8.604, 1.15, 8.296], [9.87, 1.815, 5.839], [2.872, 3.642, 10.463], [0.34, 8.922, 10.277], [9.002, 7.145, 10.638], [9.361, 3.34, 5.501], [0.924, 1.578, 5.374], [7.606, 2.42, 8.111], [9.434, 7.773, 8.019], [8.337, 8.736, 5.7], [10.079, 7.638, 9.529], [4.711, 6.505, 7.349], [4.34, 2.005, 11.626], [7.852, 10.403, 7.615], [9.621, 9.592, 14.96], [9.651, 4.77, 6.245], [9.295, 4.494, 7.817], [0.684, 6.478, 9.259], [6.132, 10.405, 5.657], [3.072, 6.178, 5.415], [9.347, 5.108, 12.327], [4.128, 8.732, 5.885], [7.008, 7.414, 7.435], [8.808, 6.131, 5.91], [6.715, 4.896, 8.199], [2.352, 7.602, 7.481], [0.67, 8.726, 13.058], [8.712, 0.802, 5.259], [2.516, 8.144, 11.45], [2.51, 1.845, 7.57], [8.755, 0.898, 9.886], [7.017, 6.116, 12.064], [0.355, 3.52, 11.019], [8.659, 1.664, 24.667], [3.259, 6.666, 20.578], [8.4, 0.096, 20.63], [2.257, 4.864, 19.866], [4.162, 8.65, 20.862], [8.628, 3.414, 22.713], [1.448, 7.23, 19.972], [1.549, 10.024, 19.878], [0.974, 8.65, 24.741], [9.64, 0.019, 19.062], [7.376, 4.965, 20.651], [9.944, 5.15, 21.025], [4.783, 5.152, 23.197], [8.662, 8.656, 24.677], [8.626, 10.403, 22.721], [4.836, 4.428, 13.694], [5.903, 3.405, 22.901], [3.413, 1.656, 24.679], [8.631, 6.914, 22.712], [6.952, 10.253, 19.238], [0.658, 6.908, 22.912], [3.62, 3.411, 20.466], [6.53, 3.986, 16.219], [2.186, 1.939, 20.365], [3.414, 8.647, 24.667], [7.372, 6.905, 24.294], [4.478, 5.91, 16.495], [10.038, 5.16, 23.199], [7.293, 1.844, 20.516], [9.5, 8.738, 21.073], [7.367, 3.41, 24.293], [3.379, 6.885, 22.719], [8.253, 6.693, 20.693], [3.286, 0.134, 20.605], [10.039, 8.655, 23.21], [3.373, 10.409, 22.722], [3.374, 3.396, 22.714], [3.412, 5.143, 24.673], [10.039, 1.657, 23.206], [0.972, 1.658, 24.736], [0.969, 5.158, 24.731], [7.37, 10.407, 24.301], [5.584, 8.816, 19.183], [9.495, 6.899, 19.137], [0.651, 3.407, 22.915], [2.123, 10.403, 24.311], [6.223, 8.653, 24.725], [0.652, 10.405, 22.927], [8.596, 3.441, 20.498], [4.538, 4.078, 15.397], [6.218, 5.156, 24.723], [4.526, 2.019, 15.423], [8.659, 5.164, 24.664], [0.414, 5.383, 19.104], [5.999, 1.624, 18.853], [4.419, 0.033, 18.938], [4.646, 1.635, 21.094], [2.122, 6.899, 24.304], [0.133, 8.665, 19.372], [0.258, 7.247, 15.222], [4.782, 1.657, 23.203], [6.798, 7.972, 20.448], [6.22, 1.662, 24.726], [9.802, 1.622, 21.071], [7.409, 3.212, 18.464], [4.79, 8.651, 23.201], [0.608, 1.473, 19.198], [5.898, 10.406, 22.917], [1.47, 1.112, 17.512], [2.123, 3.403, 24.302], [5.904, 6.902, 22.903], [4.496, 5.157, 21.12], [0.079, 2.773, 14.512], [1.877, 1.161, 14.596], [5.97, 7.834, 17.408], [4.364, 6.883, 18.853], [6.328, 5.477, 18.184], [6.185, 0.571, 14.255], [6.618, 8.827, 13.119], [2.499, 10.418, 16.298], [2.313, 8.323, 16.234], [7.344, 4.397, 17.427], [4.452, 6.51, 11.938], [1.004, 7.57, 16.549], [0.177, 8.578, 17.364], [5.378, 0.786, 15.624], [1.17, 6.259, 17.328], [10.208, 0.778, 14.049], [8.681, 5.013, 17.318], [5.268, 6.486, 17.621], [6.916, 0.545, 11.862], [4.59, 3.008, 18.819], [4.459, 10.078, 15.813], [10.26, 3.394, 19.104], [2.388, 3.623, 15.362], [6.103, 10.16, 12.891], [1.626, 2.723, 14.433], [6.294, 0.988, 16.832]]}, "structure_after_r2SCAN": {"cell_angstrom": [10.5, 10.5, 30.0], "elements": "Si Si Si O Si O Si O O O O Si Si Si Si O O Si O Si Si O O Si O Si O O Si O O Si O Si O Si Si O Si Si Si O O O O O O O O Si O O O O Si O O O O O O O O O O O O O O O O O O Hf Hf O O O O O O O O O Hf O O O O O O O O Hf O O O Hf O Hf O O Hf O Hf Hf Hf O O O Hf O O Hf Hf O O Hf O O Hf Hf O O O Hf Hf O O Hf Hf O Hf O O O O Hf Hf O O Hf O O O O O O O O O In O P O P O P O In O P O O O O O P P O", "tags": "10111100011101110101110110100110100001000111000001010100100100000101011121111211211122212221211122121122112222222211222211212111121121211212122111111111111111111111111111", "positions_angstrom": [[3.064, 6.737, 11.185], [4.583, 10.281, 6.184], [5.727, 5.936, 11.15], [9.294, -0.044, 12.336], [10.32, 8.097, 13.902], [8.303, 4.034, 10.138], [7.96, 3.932, 8.57], [3.571, 0.845, 5.426], [2.392, 4.998, 7.688], [1.902, 3.217, 12.884], [5.966, 6.771, 9.767], [8.534, 6.572, 12.099], [2.43, 1.911, 5.943], [3.423, 0.623, 11.433], [4.394, 3.209, 10.442], [3.128, 0.525, 9.855], [4.439, 0.126, 7.787], [1.767, 4.158, 11.536], [9.932, 1.533, 7.442], [9.307, 3.872, 11.383], [8.393, 0.984, 11.475], [4.523, 10.14, 12.16], [4.771, 2.489, 8.965], [1.337, 9.127, 11.366], [5.449, 4.37, 10.723], [3.667, 1.329, 8.589], [3.249, 6.283, 9.651], [2.744, 3.464, 5.515], [8.448, 7.494, 6.741], [8.885, 7.571, 13.342], [1.91, 0.1, 11.889], [3.612, 7.319, 6.471], [1.963, 5.732, 11.878], [7.721, 10.218, 6.003], [0.664, 5.128, 5.822], [2.115, 6.365, 8.52], [6.062, 6.389, 8.21], [8.829, 2.458, 12.081], [2.249, 4.91, 6.063], [8.604, 1.15, 8.296], [9.87, 1.815, 5.839], [2.85, 3.726, 10.423], [0.311, 8.993, 10.1], [9.024, 7.158, 10.652], [9.361, 3.34, 5.501], [0.924, 1.578, 5.374], [7.606, 2.42, 8.111], [9.434, 7.773, 8.019], [8.337, 8.736, 5.7], [10.068, 7.634, 9.505], [4.711, 6.505, 7.349], [4.215, 2.03, 11.586], [7.852, 10.403, 7.615], [10.593, 9.51, 14.813], [9.651, 4.77, 6.245], [9.295, 4.494, 7.817], [0.705, 6.492, 9.291], [6.132, 10.405, 5.657], [3.072, 6.178, 5.415], [9.319, 5.152, 12.357], [4.128, 8.732, 5.885], [7.008, 7.414, 7.435], [8.808, 6.131, 5.91], [6.715, 4.896, 8.199], [2.352, 7.602, 7.481], [0.778, 8.302, 12.639], [8.712, 0.802, 5.259], [2.674, 8.293, 11.049], [2.51, 1.845, 7.57], [8.745, 0.89, 9.9], [7.018, 6.066, 12.08], [0.347, 3.731, 10.889], [8.093, 1.091, 24.312], [2.763, 6.096, 20.19], [7.805, -0.562, 20.244], [1.722, 4.328, 19.495], [3.674, 8.093, 20.512], [8.062, 2.842, 22.357], [0.973, 6.693, 19.604], [1.044, 9.485, 19.462], [0.408, 8.077, 24.385], [9.086, -0.608, 18.71], [6.852, 4.431, 20.333], [9.391, 4.623, 20.671], [4.217, 4.579, 22.842], [8.096, 8.083, 24.321], [8.06, 9.83, 22.365], [4.567, 4.467, 13.35], [5.337, 2.832, 22.545], [2.847, 1.084, 24.324], [8.066, 6.341, 22.356], [6.426, 9.796, 18.748], [0.092, 6.336, 22.556], [3.03, 2.868, 20.092], [6.573, 3.668, 15.798], [1.644, 1.367, 20.001], [2.848, 8.074, 24.312], [6.806, 6.332, 23.938], [4.304, 5.404, 16.205], [9.473, 4.587, 22.843], [6.763, 1.282, 20.161], [9.064, 8.169, 20.762], [6.801, 2.837, 23.938], [2.814, 6.313, 22.364], [7.723, 6.16, 20.354], [2.744, -0.404, 20.259], [9.473, 8.082, 22.855], [2.807, 9.836, 22.367], [2.808, 2.824, 22.358], [2.846, 4.57, 24.318], [9.473, 1.085, 22.85], [0.406, 1.085, 24.38], [0.403, 4.585, 24.376], [6.804, 9.834, 23.946], [5.077, 8.362, 18.874], [8.966, 6.366, 18.816], [0.085, 2.835, 22.559], [1.558, 9.83, 23.955], [5.657, 8.08, 24.369], [0.086, 9.832, 22.572], [8.067, 2.861, 20.195], [4.596, 3.695, 14.977], [5.652, 4.583, 24.367], [4.591, 1.699, 14.472], [8.093, 4.591, 24.308], [-0.179, 4.792, 18.705], [5.451, 1.146, 18.53], [3.906, -0.472, 18.625], [4.108, 1.1, 20.732], [1.556, 6.327, 23.948], [-0.356, 8.094, 19.04], [0.363, 6.853, 14.851], [4.216, 1.084, 22.848], [6.491, 7.743, 20.139], [5.654, 1.09, 24.371], [9.222, 0.99, 20.734], [6.966, 2.747, 18.128], [4.224, 8.078, 22.845], [0.047, 0.877, 18.856], [5.332, 9.834, 22.561], [0.823, 0.644, 17.107], [1.557, 2.831, 23.946], [5.338, 6.329, 22.547], [3.951, 4.576, 20.782], [0.048, 2.831, 14.551], [1.804, 1.177, 14.311], [5.597, 7.429, 17.119], [4.143, 6.28, 18.598], [6.272, 5.157, 17.799], [6.054, -0.26, 14.162], [6.618, 8.732, 12.145], [1.761, 9.922, 15.814], [2.1, 7.834, 16.38], [7.192, 3.95, 17.148], [4.485, 6.643, 11.893], [0.795, 7.007, 16.357], [-0.288, 7.884, 17.026], [4.965, 0.387, 15.18], [0.827, 5.635, 17.016], [10.213, 0.884, 13.858], [8.616, 4.397, 17.221], [5.035, 6.022, 17.329], [6.801, 0.751, 11.906], [4.083, 2.558, 18.468], [3.814, 9.916, 15.369], [9.762, 2.786, 18.886], [2.484, 3.428, 15.314], [6.039, 10.01, 12.552], [1.58, 2.729, 14.336], [5.684, 0.656, 16.499]]}, "run_times": ["melt and quench of 2 cells with the learned potential PET-MAD, 64 runs (170 atoms): 2,141 to 4,055 s each on 4 vCPUs (AMD EPYC, Intel Xeon).", "r²SCAN relaxation, 128 runs (170 atoms): 120 to 1,456 s each on 16 vCPUs (AMD EPYC, Intel Xeon).", "HSE06 single point, 4 runs (170 atoms): 403 to 1,291 s each on 16 vCPUs (AMD EPYC, Intel Xeon)."]}